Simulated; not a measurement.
{"material": "amorphous TaYO₄ on monolayer WSe₂", "family": "amorphous insulators on monolayer channels", "design": {"channel": "WSe2", "host": "Y", "guest": "Ta", "share": 0.5, "nitrogen": 0}, "what": "one cell of amorphous TaYO₄", "formula": "Ta16Y16O64", "method": "Quenched from the melt with the learned potential PET-MAD, which also gave the vibrations, and relaxed with its cell in r²SCAN (our DFT code). The gap with vibrations is from one snapshot, so its difference from the gap at rest is noisy. A gap is at Γ. It passes over one filled level for every 20 anions, and up to as many empty ones that are spread over fewer than ten atoms. The optical permittivity is from r²SCAN in VASP.", "check_against_measurements": {"summary": "This method failed its check, against 20 barriers for holes by photoemission on MoS₂ and WS₂ of one or more layers. A change of insulator was 1.31 eV off (root mean square), where 0.5 was allowed and predicting no change gives 1.28. The values were 1.0 eV off, and the worst, one each of TiO₂ and ZnO, 2.5 eV. Three changes of channel on silica were 0.95 eV off, against 0.57. Six conduction edges by internal photoemission were from 0.4 eV too low to 1.4 eV too high. These figures are from before hydrogen was tethered to the anions in the melt. The channel's gap, which the barrier for electrons subtracts, is unchecked, as are the density, the permittivity and the bonds.", "properties": {}}, "caveats": ["By our own rule, a cell is partly crystallised if its cations' strongest Bragg peak is over half a perfect crystal's. Glassy ones have 0.15 to 0.4 of it, and some lie between.", "The hybrid's gaps of these glasses can miss those of real films by about 2 eV either way. Silica's is 9.9 eV against a measured 8.9 (Afanas'ev and Stesmans, 2000)."], "quench_ps": 13.8, "partly_crystallised": false, "density_g_cm3": 6.465, "optical_permittivity_zz": 3.902, "gap_ev": {"r2scan": 4.166, "hse06": 5.251, "dielectric_dependent_pbe0": 6.079, "dielectric_dependent_pbe0_with_vibrations": 5.791}, "cations": {"Ta": {"anions_around": 5.812, "median_bond_angstrom": 1.972}, "Y": {"anions_around": 6.75, "median_bond_angstrom": 2.321}}, "largest_force_left_ev_angstrom": 0.049, "structure_from_learned_potential": {"lattice_angstrom": [[11.104, 0.0, 0.0], [0.0, 11.104, 0.0], [0.0, 0.0, 11.104]], "sites_fractional": [["O", 0.779, 0.2466, 0.0283], ["O", 0.1383, 0.8736, 0.3391], ["Ta", 0.179, 0.4455, 0.9244], ["Ta", 0.1573, 0.9855, 0.7171], ["O", 0.3817, 0.7319, 0.823], ["O", 0.8896, 0.6191, 0.7101], ["O", 0.2447, 0.6061, 0.9804], ["O", 0.9096, 0.9388, 0.3545], ["Y", 0.9096, 0.5551, 0.9086], ["Ta", 0.4896, 0.1453, 0.3685], ["O", 0.2259, 0.9208, 0.8713], ["Y", 0.9572, 0.1889, 0.9532], ["O", 0.1429, 0.5718, 0.7954], ["Ta", 0.431, 0.7764, 0.1332], ["O", 0.4645, 0.6264, 0.0662], ["O", 0.4714, 0.9102, 0.5828], ["Ta", 0.4443, 0.5275, 0.5393], ["O", 0.0567, 0.6094, 0.2815], ["O", 0.7121, 0.6972, 0.5177], ["O", 0.8217, 0.7067, 0.2856], ["Y", 0.5622, 0.074, 0.641], ["O", 0.4041, 0.0088, 0.3375], ["O", 0.2618, 0.5897, 0.2169], ["Y", 0.0572, 0.0399, 0.4349], ["Y", 0.7574, 0.3056, 0.4775], ["O", 0.2171, 0.3576, 0.3018], ["Ta", 0.9714, 0.7869, 0.3341], ["O", 0.4393, 0.6894, 0.5833], ["O", 0.2626, 0.3783, 0.0703], ["O", 0.5041, 0.2054, 0.7754], ["O", 0.9925, 0.9594, 0.6157], ["O", 0.491, 0.4507, 0.6836], ["Ta", 0.9107, 0.8635, 0.9778], ["Y", 0.6641, 0.3029, 0.8525], ["Y", 0.3243, 0.8472, 0.4496], ["O", 0.0554, 0.7453, 0.9451], ["O", 0.0178, 0.7987, 0.1529], ["Ta", 0.6564, 0.2577, 0.1422], ["O", 0.4149, 0.1921, 0.5119], ["O", 0.5701, 0.1346, 0.006], ["Y", 0.7001, 0.5415, 0.677], ["Y", 0.0735, 0.6112, 0.6104], ["Ta", 0.7174, 0.6029, 0.3762], ["Y", 0.3505, 0.2929, 0.6733], ["O", 0.7684, 0.9619, 0.0247], ["O", 0.2781, 0.1053, 0.7418], ["O", 0.027, 0.3722, 0.8912], ["O", 0.5113, 0.9512, 0.8077], ["O", 0.6479, 0.7395, 0.7419], ["O", 0.7571, 0.3036, 0.2672], ["O", 0.2113, 0.9872, 0.5541], ["O", 0.041, 0.1048, 0.7781], ["O", 0.3956, 0.5035, 0.374], ["O", 0.8991, 0.8976, 0.818], ["Y", 0.8338, 0.8042, 0.6399], ["Ta", 0.1839, 0.2519, 0.172], ["O", 0.632, 0.0817, 0.2243], ["O", 0.7163, 0.4989, 0.8693], ["Y", 0.3876, 0.0824, 0.9109], ["O", 0.44, 0.9448, 0.0608], ["O", 0.0252, 0.28, 0.1319], ["O", 0.8318, 0.482, 0.3999], ["O", 0.2566, 0.7987, 0.0869], ["O", 0.912, 0.1794, 0.5392], ["O", 0.1476, 0.1182, 0.2781], ["O", 0.0058, 0.0069, 0.0297], ["O", 0.9677, 0.7387, 0.4972], ["O", 0.2454, 0.1318, 0.06], ["O", 0.0725, 0.4711, 0.4721], ["O", 0.277, 0.3464, 0.8403], ["O", 0.7278, 0.3465, 0.6629], ["O", 0.8248, 0.5003, 0.0887], ["O", 0.2875, 0.4499, 0.558], ["O", 0.5811, 0.3886, 0.0634], ["O", 0.7481, 0.9938, 0.6432], ["Ta", 0.2109, 0.74, 0.8599], ["Y", 0.933, 0.4433, 0.2229], ["O", 0.606, 0.8104, 0.1218], ["O", 0.2208, 0.6679, 0.4711], ["O", 0.0543, 0.525, 0.0607], ["Ta", 0.4974, 0.8051, 0.7203], ["O", 0.8164, 0.1722, 0.8099], ["Ta", 0.6144, 0.985, 0.0878], ["Ta", 0.8864, 0.0874, 0.6792], ["Y", 0.4247, 0.4633, 0.184], ["Ta", 0.208, 0.5205, 0.3861], ["O", 0.6098, 0.4879, 0.4851], ["O", 0.8173, 0.7211, 0.9838], ["O", 0.6354, 0.1454, 0.4603], ["O", 0.6102, 0.5673, 0.2502], ["Ta", 0.1354, 0.661, 0.1244], ["O", 0.4193, 0.7677, 0.2941], ["O", 0.1546, 0.791, 0.7032], ["Y", 0.6673, 0.6028, 0.0551], ["Y", 0.1588, 0.9641, 0.1461], ["O", 0.4858, 0.2682, 0.2477]]}, "structure_after_r2scan": {"lattice_angstrom": [[11.088, -0.104, -0.019], [-0.104, 11.007, 0.016], [-0.019, 0.016, 11.243]], "sites_fractional": [["O", 0.7797, 0.2463, 0.0311], ["O", 0.137, 0.8744, 0.3429], ["Ta", 0.1769, 0.4476, 0.9233], ["Ta", 0.1558, 0.986, 0.7163], ["O", 0.3777, 0.7322, 0.8145], ["O", 0.888, 0.6174, 0.7082], ["O", 0.243, 0.6112, 0.9778], ["O", 0.9081, 0.9355, 0.3574], ["Y", 0.9082, 0.5553, 0.9069], ["Ta", 0.4915, 0.1455, 0.3709], ["O", 0.2274, 0.9205, 0.8669], ["Y", 0.9556, 0.1878, 0.957], ["O", 0.136, 0.5732, 0.7947], ["Ta", 0.43, 0.7745, 0.1373], ["O", 0.4637, 0.6246, 0.0697], ["O", 0.4727, 0.9151, 0.582], ["Ta", 0.4452, 0.5288, 0.5374], ["O", 0.0592, 0.6068, 0.2815], ["O", 0.7122, 0.6963, 0.5146], ["O", 0.8246, 0.6987, 0.2836], ["Y", 0.5657, 0.0794, 0.6418], ["O", 0.3943, 0.0143, 0.3391], ["O", 0.2631, 0.593, 0.2145], ["Y", 0.0554, 0.0409, 0.4379], ["Y", 0.7595, 0.3025, 0.4768], ["O", 0.2326, 0.3599, 0.2962], ["Ta", 0.9717, 0.7848, 0.3354], ["O", 0.4373, 0.6924, 0.5798], ["O", 0.2591, 0.3809, 0.066], ["O", 0.5026, 0.2047, 0.7793], ["O", 0.99, 0.9614, 0.6171], ["O", 0.4927, 0.4563, 0.683], ["Ta", 0.9111, 0.8642, 0.975], ["Y", 0.6645, 0.2987, 0.8571], ["Y", 0.3247, 0.849, 0.451], ["O", 0.0569, 0.7504, 0.9476], ["O", 0.0183, 0.7971, 0.1566], ["Ta", 0.6563, 0.2577, 0.1427], ["O", 0.4242, 0.1957, 0.515], ["O", 0.5702, 0.1358, 0.0073], ["Y", 0.6978, 0.5363, 0.6774], ["Y", 0.0692, 0.6064, 0.6076], ["Ta", 0.7171, 0.5984, 0.3773], ["Y", 0.3539, 0.2939, 0.6759], ["O", 0.7709, 0.9639, 0.023], ["O", 0.2779, 0.1079, 0.7417], ["O", 0.0241, 0.3711, 0.8926], ["O", 0.5134, 0.951, 0.8053], ["O", 0.647, 0.7377, 0.7368], ["O", 0.7597, 0.3023, 0.2666], ["O", 0.2095, 0.9874, 0.5553], ["O", 0.0415, 0.1045, 0.7797], ["O", 0.3967, 0.5157, 0.373], ["O", 0.8974, 0.8968, 0.8175], ["Y", 0.8341, 0.8039, 0.6371], ["Ta", 0.1852, 0.2529, 0.1722], ["O", 0.6306, 0.0813, 0.2229], ["O", 0.7165, 0.495, 0.8673], ["Y", 0.3884, 0.0776, 0.9095], ["O", 0.4447, 0.9391, 0.0549], ["O", 0.0267, 0.2829, 0.132], ["O", 0.8333, 0.4799, 0.402], ["O", 0.2568, 0.8035, 0.0949], ["O", 0.9136, 0.1822, 0.5418], ["O", 0.1383, 0.1223, 0.2793], ["O", 0.0089, 0.006, 0.0301], ["O", 0.9681, 0.7358, 0.4967], ["O", 0.2501, 0.1311, 0.0673], ["O", 0.0757, 0.4649, 0.4691], ["O", 0.2746, 0.3556, 0.8344], ["O", 0.721, 0.3365, 0.6608], ["O", 0.823, 0.4975, 0.0847], ["O", 0.2916, 0.4456, 0.5539], ["O", 0.5794, 0.3881, 0.0653], ["O", 0.7491, 0.9952, 0.6447], ["Ta", 0.2082, 0.7399, 0.8548], ["Y", 0.9281, 0.4427, 0.2199], ["O", 0.6071, 0.8108, 0.1277], ["O", 0.2191, 0.6672, 0.4712], ["O", 0.052, 0.5274, 0.0588], ["Ta", 0.498, 0.8057, 0.716], ["O", 0.8181, 0.1725, 0.813], ["Ta", 0.6171, 0.9839, 0.0869], ["Ta", 0.8872, 0.091, 0.6815], ["Y", 0.423, 0.4613, 0.1875], ["Ta", 0.2084, 0.5225, 0.3831], ["O", 0.6094, 0.4828, 0.4839], ["O", 0.8164, 0.72, 0.9843], ["O", 0.6392, 0.1377, 0.4581], ["O", 0.6119, 0.5616, 0.2502], ["Ta", 0.135, 0.6629, 0.1238], ["O", 0.4223, 0.774, 0.2969], ["O", 0.1468, 0.7912, 0.7017], ["Y", 0.6667, 0.6006, 0.057], ["Y", 0.1569, 0.9653, 0.1539], ["O", 0.4901, 0.2707, 0.2536]]}, "run_times": ["r²SCAN and HSE06 on the channel in our DFT code, 2 runs (3 to 12 atoms): 24 to 45 s each on 16 vCPUs (AMD EPYC, Intel Xeon).", "melt, quench and vibrations of the glass with PET-MAD, 6 runs (96 atoms): 1,339 to 1,531 s each on 4 vCPUs (AMD EPYC).", "r²SCAN relaxation of the glass in our DFT code, 6 runs (96 atoms): 94 to 526 s each on 16 vCPUs (AMD EPYC, Intel Xeon).", "levels of the glass in our DFT code, once with HSE06 and twice with dielectric-dependent PBE0, 6 runs (96 atoms): 187 to 313 s each on 16 vCPUs (AMD EPYC, Intel Xeon).", "melt and quench of the film with PET-MAD, 16 runs (126 atoms): 1,295 to 3,818 s each on 4 vCPUs (AMD EPYC).", "relaxation of the sheet on the film with PET-MAD and D3, 16 runs (162 atoms): 469 to 949 s each on 4 vCPUs (AMD EPYC).", "r²SCAN+rVV10 relaxation of the stack in our DFT code, 16 runs (162 atoms): 74 to 158 s each on 16 vCPUs (AMD EPYC)."]}